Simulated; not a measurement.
{"subject": "Diffusion of one B adatom on Zr(0001)", "series": ["Adatoms on Zr(0001), in which the adatom changes", "B adatoms on metals' close-packed faces, in which the substrate's metal changes"], "substrate": "The cell has Zr₆₄ and one adatom, in 12.74 × 12.74 Å at 60°, and is 22.8 Å high. It was cut from the hcp crystal (a = 3.185 Å in PBEsol, and r²SCAN+rVV10's c/a of 1.589), with close-packed rows along x, and its lowest 32 atoms are held. The clean slab was relaxed in each semilocal method, also from one random shake, which found nothing lower by over 0.02 eV. No other reconstruction was tried, whatever the real face does.", "method": {"PBEsol": "Plane-wave PAW in the DFT code, with a cutoff of 420 eV (the middle of a smooth one), 3 × 3 k-points centred on Γ, Gaussian smearing of 0.15 eV extrapolated to zero, and a dipole correction. Sites and saddles were run without spin, unless a test of each found a lower magnetic state. Each site and saddle is converged to 0.03 eV/Å on DFT's own forces, and each saddle's DFT curvature along its path is negative or nearly zero, unless a doubt says otherwise. Forces had an SCF tolerance of 1e-6 eV an atom, which is looser than the default. Each energy had the default, and the program's search for lower electronic states. In a magnetic slab that search keeps the order of the slab's moments.", "r²SCAN+rVV10": "Converged in the same way at its own lattice constant (+1.5%), with a cutoff of 450 eV. Its points began at PBEsol's, and it had no search of its own for other sites or paths.", "RPBE": "Converged in the same way at its own lattice constant (+2.4%), with a cutoff of 420 eV. PBEsol's points didn't give its barriers, so it had a search of its own, from those paths.", "search": "The learned potential PET-MAD-S v1.6.0 and then PET-OMAD-S v1.0.0, corrected to this case's 24 PBEsol points, proposed the structures. From 6 unlike places it found 2 sites and traced 4 paths between sites. Exchange with the surface's atoms isn't covered. Every energy here is DFT's, but which sites a saddle joins, and the stability of each point in other directions, rest on that corrected potential.", "left_out": "The energies have no zero-point or thermal part, and no spin–orbit coupling. The cell is neutral, and the surface has no defects but those named."}, "known_errors": ["Against 87 measured barriers on flat faces, mostly of metals, r²SCAN+rVV10's median error is 26% (0.08 eV), more often too high than too low, which misses our mark of 20%. Between cases that share an adatom or a substrate and differ by over 0.1 eV, it has the right order in 169 of 186 pairs, with a mean error of 47% of the mean difference. The measurements have errors too, and those of different laboratories sometimes differ severalfold. On the 67 that all three have, the median errors are 25% in r²SCAN+rVV10, 26% in PBEsol and 19% in RPBE.", "Against 26 measured adsorption energies of metal atoms, nearly all on metals, r²SCAN+rVV10's median error is 26% (0.53 eV; always guessing the measured median gives 15%), and it binds too strongly in 21. That misses our mark of 10%.", "A harder search from other starts, begun on another potential, was made for 24 random cases of this sort. It changed none of 31 barriers by over 0.03 eV, and 2 more had a value in only one of the searches. Rearranged structures are only met by chance, and it met one over 0.1 eV below the usual search's lowest in 1 of those cases. In one its lowest site was 1.6 eV (20%) higher.", "In 15 random cases on flat metals, two more layers with a finer k-mesh and more vacuum changed barriers by a mean of 0.01 eV (2% of their mean size) and at most 0.03 eV, and adsorption energies by a mean of 0.04 eV (1% or less of their mean size) and at most 0.14 eV. In 1 case the larger cell gave no barrier. In one more the two cells' lowest sites were unlike structures, 2.8 eV apart.", "In 11 random cases on flat metals, a wider cell changed barriers by a mean of 0.01 eV (3% of their mean size) and at most 0.07 eV, and adsorption energies by a mean of 0.04 eV (1% of their mean size) and at most 0.11 eV. In one more the two cells' lowest sites were unlike structures, 1.1 eV apart."], "meanings": "An adsorption energy is from the clean slab and the free atom, and is negative where the atom binds. A barrier for hopping is the highest saddle on the lowest route that was found from the adatom's lowest site to a copy of it, less that site's energy. A structure counts as rearranged, and not as a site, if an atom of the slab has left its place, or if the adatom lies over 2 Å below where it would touch the slab from above (by covalent radii).", "doubts": ["Some of these results are doubtful; see the notes after them."], "energies_eV": {"barrier for hopping, in the easiest direction": {"RPBE": 0.389}, "adsorption energy": {"PBEsol": -6.122, "r²SCAN+rVV10": -5.414, "RPBE": -5.346}, "adsorption energy in the rearranged structure": {"PBEsol": -7.173}}, "not_found": ["The barrier for hopping in the easiest direction isn't given in PBEsol and r²SCAN+rVV10, as PBEsol's lowest route runs below the site from which it starts, by 0.14 eV on the corrected potential, so the atom may be trapped on the way. That route's top lies 0.42 and 0.14 eV above the site."], "agreement_between_methods": ["The adsorption energy spans 0.776 eV among these 3 methods, or 14% of their mean size.", "They agree on the sign of each energy that more than one of them gives."], "sites_and_saddles_in_PBEsol": {"lowest site": {"nearest_neighbours_A": "1 Zr at 2.21, 2 Zr at 2.37, 1 Zr at 2.38", "height_over_the_clean_slab's_outermost_atom_A": 0.22, "most_displaced_atom_of_the_slab": "Zr, by 1.12 Å, with its neighbours 1 B at 2.21, 2 Zr at 2.85, 2 Zr at 2.86 Å", "adatom's_Hirshfeld_moment_muB": 0.0, "change_in_the_work_function_eV": -0.18, "atoms_around_the_adatom_A": "B 0.00 0.00 0.00; Zr 1.86 -1.07 0.52; Zr -2.32 -0.46 -0.13; Zr -0.77 2.24 -0.13; Zr -0.26 0.15 -2.36; Zr 2.13 1.66 -0.28; Zr -0.37 -2.68 -0.28; Zr 2.83 0.16 -2.70; Zr 1.28 -2.53 -2.70; Zr 0.96 2.93 -2.68; Zr -2.06 -2.30 -2.68"}, "saddle of the hop, whose barrier isn't given": {"energy_over_the_lowest_site_eV": 0.422, "place": "0.4 Å from an fcc hollow (above no atom of the second layer)", "nearest_neighbours_A": "1 Zr at 2.22, 2 Zr at 2.27", "height_over_the_clean_slab's_outermost_atom_A": 1.19, "most_displaced_atom_of_the_slab": "Zr, by 0.34 Å", "adatom's_Hirshfeld_moment_muB": 0.0, "change_in_the_work_function_eV": 0.09, "adatom's_rough_share_of_the_motion_along_the_path": 0.42, "atoms_around_the_adatom_A": "B 0.00 0.00 0.00; Zr -0.01 -1.67 -1.47; Zr 1.56 1.27 -1.06; Zr -1.56 1.27 -1.06; Zr 3.06 -1.40 -1.06; Zr -3.07 -1.40 -1.06; Zr 1.66 -0.49 -3.65; Zr -1.68 -0.49 -3.65"}, "rearranged structure": {"energy_over_the_lowest_site_eV": -1.051, "place": "beneath the surface", "nearest_neighbours_A": "1 Zr at 2.27, 2 Zr at 2.28, 1 Zr at 2.30, 1 Zr at 2.31, 1 Zr at 2.32", "height_over_the_clean_slab's_outermost_atom_A": -1.09, "most_displaced_atom_of_the_slab": "Zr, by 0.31 Å", "adatom's_Hirshfeld_moment_muB": 0.0, "change_in_the_work_function_eV": -0.05, "atoms_around_the_adatom_A": "B 0.00 0.00 0.00; Zr -1.56 0.89 1.40; Zr 1.61 0.89 1.35; Zr 0.02 -1.85 1.33; Zr 0.02 1.86 -1.35; Zr -1.60 -0.96 -1.35; Zr 1.63 -0.95 -1.34; Zr -3.14 1.80 -1.32; Zr 0.01 3.70 1.09; Zr -3.21 -1.87 1.09; Zr 3.19 1.81 -1.31; Zr 3.25 -1.88 1.08; Zr 0.02 -3.69 -1.31"}}, "in_the_other_searches": {"RPBE": {"lowest site": {"place": "0.3 Å from a bridge", "nearest_neighbours_A": "1 Zr at 2.22, 1 Zr at 2.23, 1 Zr at 2.39, 1 Zr at 2.48, 1 Zr at 2.54", "size_of_the_adatom's_moment_muB": 0.01}, "saddle of the easiest hop": {"place": "0.2 Å from an fcc hollow (above no atom of the second layer)", "nearest_neighbours_A": "1 Zr at 2.25, 2 Zr at 2.28", "size_of_the_adatom's_moment_muB": 0.01}}}, "clean_surface": {"work_function_eV": {"PBEsol": 4.28, "r²SCAN+rVV10": 4.06, "RPBE": 4.03}, "top_layer's_d_band_centre_from_the_Fermi_level_eV": {"PBEsol": {"Zr": 1.35}}, "largest_Hirshfeld_moment_of_an_atom_muB": {"PBEsol": 0.0, "r²SCAN+rVV10": 1.06, "RPBE": 0.62}}, "free_atom": {"moment_muB": {"PBEsol": 1.0, "r²SCAN+rVV10": 1.0, "RPBE": 1.0}}, "notes_on_the_results": {"doubts": ["In PBEsol another search's lowest site relaxed into a rearranged structure, 1.05 eV under its own. So its barriers are those of a metastable adatom.", "In r²SCAN+rVV10 another search's lowest site relaxed into a rearranged structure, 1.56 eV under its own. So its barriers are those of a metastable adatom.", "The search met a structure in which the atom has gone beneath the surface, or displaced or reacted with its atoms, and which is 1.05 eV lower in PBEsol and 1.04 eV lower in RPBE. So any barriers are those of a metastable adatom, and the barrier to that structure, which wasn't calculated, may be lower.", "In PBEsol and RPBE a path between sites that is lower than the hop leads down into a rearranged structure, on the corrected potential. It wasn't counted as a hop, so the atom may well sink or react before it hops, and no rates are given.", "At the lowest site one of the slab's atoms has moved by 1.1 Å, so the adatom is partly embedded or the surface has buckled under it.", "At the lowest site an atom far from the adatom has moved by 0.4 Å, so its energy probably depends on the cell's size.", "For the lowest site, saddle of the hop, rearranged structure and clean slab, the program warned in RPBE that it couldn't confirm the electronic state as the lowest.", "The clean slab is magnetic in r²SCAN+rVV10 (up to 1.06 μB on an atom) and RPBE (up to 0.62 μB on an atom), but not in PBEsol. That magnetism may be an error of the functional, which its values then carry."]}, "run_times": ["r²SCAN+rVV10 relaxation of a bulk metal in the DFT code (2 atoms): 15 s on 8 vCPUs (AMD EPYC).", "r²SCAN+rVV10 relaxation of a clean slab (64 atoms): 4,417 s on 16 vCPUs (AMD EPYC).", "PBEsol relaxation of a bulk metal in the DFT code (2 atoms): 10 s on 8 vCPUs (AMD EPYC).", "PBEsol relaxation of a clean slab, 2 runs (64 atoms): 70 to 541 s each on 16 vCPUs (AMD EPYC).", "search for sites and paths on the learned potential PET-MAD-S v1.6.0 (65 atoms): 594 s on 8 vCPUs (Intel Xeon).", "PBEsol single points that steer the search in the DFT code, 4 runs (65 atoms): 12 to 23 s each on one H100.", "search for sites and paths on the learned potential PET-OMAD-S v1.0.0, corrected to the DFT points so far, 6 runs (65 atoms): 82 to 548 s each on 8 vCPUs (AMD EPYC, Intel Xeon).", "PBEsol points that settle a minimum, and its search for lower states, in the DFT code, 3 runs (65 atoms): 29 to 86 s each on one H100.", "PBEsol points that settle a saddle, and its search for lower states, in the DFT code (65 atoms): 42 s on one H100.", "PBEsol single point of a clean slab, with the search for lower states, in the DFT code (64 atoms): 431 s on 16 vCPUs (AMD EPYC).", "PBEsol states of a free atom in the DFT code (1 atoms): 43 s on 8 vCPUs (AMD EPYC).", "r²SCAN+rVV10 single point of a clean slab, with the search for lower states, in the DFT code (64 atoms): 990 s on 16 vCPUs (AMD EPYC).", "r²SCAN+rVV10 states of a free atom in the DFT code (1 atoms): 117 s on 8 vCPUs (AMD EPYC).", "r²SCAN+rVV10 points that settle a minimum, and its search for lower states, in the DFT code, 2 runs (65 atoms): 86 to 162 s each on one H100.", "r²SCAN+rVV10 points that settle a saddle, and its search for lower states, in the DFT code (65 atoms): 87 s on one H100.", "RPBE relaxation of a bulk metal in the DFT code (2 atoms): 9 s on 8 vCPUs (AMD EPYC).", "RPBE relaxation of a clean slab, 2 runs (64 atoms): 153 to 916 s each on 16 vCPUs (Intel Xeon).", "RPBE single point of a clean slab, with the search for lower states, in the DFT code (64 atoms): 1,692 s on 16 vCPUs (Intel Xeon).", "RPBE states of a free atom in the DFT code (1 atoms): 189 s on 8 vCPUs (Intel Xeon).", "RPBE points that settle a minimum, and its search for lower states, in the DFT code, 3 runs (65 atoms): 55 to 87 s each on one H100.", "RPBE points that settle a saddle, and its search for lower states, in the DFT code (65 atoms): 69 s on one H100.", "RPBE single points that steer the search in the DFT code, 3 runs (65 atoms): 15 to 18 s each on one H100."]}